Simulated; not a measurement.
{"formula": "Zr2O", "space_group": "P-31m", "property": "relaxed structure and formation energy", "method": {"name": "r²SCAN", "program": "dft", "known_error": "On oxides and halides in our tests, it missed measured formation enthalpies by 0.07 eV per atom and volumes by 1% on average. Its competing phases and elements may have used any of our builds. Put on one zero, their energies agreed within 0.13 meV per atom in nine of ten, but about one magnetic run in fifty ended in another state."}, "notes": ["A learned potential took the relaxation's first steps, and DFT finished it. No distortion of lower symmetry was looked for, except any that an order of spins or orbitals brings, so the crystal may be unstable against one.", "The hull is built from a list of measured and predicted phases of these elements, in the same method. Most of those were relaxed by a learned potential and then loosely by DFT, which in a few left the potential's cell as it was.", "In our tests the cohesive energies of 22 transition metals missed by 0.4 eV per atom on average, and a compound carries its elements' errors in proportion.", "The states at the Fermi level are averaged over about 0.1 eV.", "A label such as O1 counts that element's sites, in the structure's order.", "The formation energy is relative to ω-Zr (lower in r²SCAN than its usual form) and O₂ molecules."], "structure": {"cell": {"a": 5.628, "c": 5.213}, "sites": [["Zr", "6k", 0.3331, 0, 0.2467], ["O", "1a", 0, 0, 0], ["O", "2d", "1/3", "2/3", 0.5]], "relaxed_in": "r²SCAN", "before_relaxation": {"source": "a calculated one from the Open Quantum Materials Database", "space_group": "P-31m", "cell": {"a": 5.637, "c": 5.231}, "sites": [["Zr", "6k", 0.333, 0, 0.2469], ["O", "1a", 0, 0, 0], ["O", "2d", "1/3", "2/3", 0.5]]}}, "values": {"formation_energy_eV_per_atom": -1.985, "energy_above_hull_meV_per_atom": 0, "cohesive_energy_eV_per_atom": 6.73, "band_gap_eV": 0.0, "states_at_fermi_level_per_eV_per_atom": 0.33, "unenhanced_sommerfeld_coefficient_mJ_per_K2_per_mol_of_atoms": 0.79, "density_g_per_cm3": 6.91, "volume_Å3_per_atom": 15.89, "magnetic_order": "none", "dimensions_of_bonding": 3, "is_polar": false, "nearest_neighbours_Å": {"Zr–O": 2.27}, "neighbours": {"Zr": "3 O (1 at 2.27 and 2 at 2.29 Å) and 12 Zr at 3.18 to 3.25 Å", "O1": "6 Zr at 2.27 Å [OZr₆ octahedron]", "O2": "6 Zr at 2.29 Å [OZr₆ octahedron]"}, "lowest_mixture_of_other_formulas": [{"formula": "Zr3O", "space_group": "R-3c", "share_of_atoms": 0.667, "formation_energy_eV_per_atom": -1.52, "structure_is_from": "the Materials Project"}, {"formula": "ZrO", "space_group": "P-62m", "share_of_atoms": 0.333, "formation_energy_eV_per_atom": -2.905, "structure_is_by_analogy": true}], "energy_above_that_mixture_meV_per_atom": -3}, "notes_on_the_results": {"notes": ["Through its 3 O, Zr shares an edge with 1 Zr, and corners with 13 Zr (Zr–O–Zr 89 to 180°).", "Only estimates put some other structures of this formula higher, so one may still be lower. They rest partly on a stored DFT result in the DFT code's r²SCAN, and partly on structures that a learned potential relaxed, and DFT didn't. The nearest are in space groups P312, P-3m1 and Pn-3m, and are estimated to lie about 30, 80 and 245 meV per atom higher.", "The relaxed crystal is itself among the listed phases, one from OQMD.", "No lower state came from starting with parallel spins."]}, "run_times": {"relaxation_and_ground_state": ["The learned potential PET-MAD, first guess at the structure, which DFT may not use (9 atoms): 11 s on 4 vCPUs (Intel Xeon).", "r²SCAN single point, 5 runs (9 atoms): from 9 s (7×7×7 k-mesh, light settings) to 17 s (768 k-points) on 4 vCPUs (AMD EPYC), summing to 66 s.", "r²SCAN relaxation, 2 runs (9 atoms): 6 s (7×7×7 k-mesh, 5 steps) and 14 s (768 k-points, 4 steps) on 16 vCPUs (AMD EPYC).", "r²SCAN single point with band energies (9 atoms, 392 k-points, bands at 216 k-points): 5 s on 16 vCPUs (AMD EPYC).", "Together these used 12 vCPU-minutes."]}}